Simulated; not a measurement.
{"formula": "CrFeRh4Ga2", "space_group": "P4/mmm", "property": "magnetic moments under pressure", "method": {"name": "r²SCAN, from cells of slightly less and more volume with the shape and atoms relaxed, at 0 K", "program": "dft", "known_error": "In our tests of r²SCAN on three strongly magnetic metals, the net moment's fall with pressure was within 12% of the measured one in two of them, but three times too small in YFe₂, and in 29 crystals whose d ln m/d ln V was 1 or more, another meta-GGA found no magnetic order in half, and typically differed by a factor of two in the rest."}, "notes": ["The remaining notes are on the crystal's structure and ground state.", "r²SCAN can give a metal moments that are too large, or that the real one lacks, and can choose the wrong order."], "structure": {"cell": {"a": 4.258, "c": 5.959}, "sites": [["Cr", "1a", 0, 0, 0], ["Fe", "1d", 0.5, 0.5, 0.5], ["Rh", "4i", 0, 0.5, 0.2528], ["Ga", "1b", 0, 0, 0.5], ["Ga", "1c", 0.5, 0.5, 0]], "relaxed_in": "r²SCAN", "starting_structure": "a calculated one from the Open Quantum Materials Database"}, "values": {"log_moment_slope_with_log_volume": 0.26, "hydrostatic_bulk_modulus_GPa": 215}, "ground_state": {"method": "r²SCAN", "program": "dft", "energy_above_hull_meV_per_atom": 0, "magnetic_order": "ferromagnetic"}, "notes_on_the_results": {"notes": ["With 2% less and more volume (steps of 0.02 in ln V), and the shape and atoms relaxed, in the same magnetic order, the pressure changes by +4.51 and −4.08 GPa, which is a bulk modulus of 215 GPa. Each 1% of volume changes a by 0.33% and c by 0.34%.", "The integral of the spin density's size, which is 1.09 μB per atom, changes by −0.50% when squeezed and by +0.53% when stretched, so d ln m/d ln V is 0.26. The net moment changes by −0.008 and +0.011 μB per formula unit."]}, "run_times": {"this_property": ["r²SCAN relaxation in a fixed cell, 5 runs (8 atoms, 768 k-points, spin-polarised): from 13 s (1 step) to 22 s (3 steps) on 16 vCPUs (AMD EPYC), summing to 81 s."]}}